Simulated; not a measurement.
{"material": "amorphous Zn₆₀Ge₂₀W₂₀ oxide", "nominal_atomic_percent": {"Ge": 7.69, "O": 61.54, "W": 7.69, "Zn": 23.08}, "how_its_cells_were_made": "The learned potential PET-MAD-S 1.6 cooled 6 melts of about 104 atoms (starting temperature 2300 to 2600 K) at 51 to 57 K/ps, with its pressure corrected to DFT's, to 45% of their starting temperature, and then to 300 K in a few ps. VASP, in r²SCAN+rVV10 without spin, then relaxed each glass's atoms and volume at 0 K. Springs kept the hot anions from pairing. So fast a quench leaves more disorder than a real glass has, and the composition may really crystallise or unmix.", "cell": "Number 1 of 6. One cell's values scatter about the glass's.", "atoms_in_the_cell": {"Ge": 8, "O": 64, "W": 8, "Zn": 24}, "structure": {"method": "A learned potential's quench, last relaxed in r²SCAN+rVV10 by our DFT code.", "cubic_cell_side_angstrom": 11.285, "positions_angstrom": {"Ge": [[5.81, 2.42, 4.45], [2.96, 10.39, 10.19], [9.67, 11.25, 2.25], [7.88, 2.38, 8.14], [8.3, 2.55, 2.55], [1.34, 8.25, 2.5], [10.54, 3.67, 0.59], [6.26, 9.19, 6.45]], "O": [[3.65, 5.36, 6.97], [8.14, 0.86, 2.16], [10.67, 8.09, 10.08], [2.98, 7.86, 3.08], [11.05, 1.03, 2.19], [4.67, 3.89, 0.61], [5.45, 6.6, 1.7], [8.46, 2.31, 6.44], [1.29, 10.86, 10.61], [3.08, 8.77, 9.53], [1.54, 3.73, 7.75], [6.94, 9.11, 1.74], [1.12, 1.77, 4.66], [4.27, 3.82, 9.11], [2.89, 6.17, 0.98], [9.7, 7.04, 1.65], [6.87, 3.3, 3.23], [10.98, 2.27, 10.89], [9.6, 7.72, 4.83], [6.66, 0.13, 0.03], [4.32, 2.04, 3.62], [6.06, 10.49, 7.69], [6.18, 2.31, 8.11], [6.46, 0.95, 5.04], [9.99, 4.92, 3.89], [4.51, 6.42, 10.09], [9.05, 3.5, 8.77], [1.74, 6.18, 9.22], [2.36, 10.55, 7.22], [7.79, 6.43, 3.41], [1.21, 9.99, 2.31], [2.36, 1.62, 1.76], [3.61, 1.82, 6.83], [2.82, 10.95, 4.33], [8.75, 6.7, 8.6], [1.07, 7.91, 0.74], [3.59, 0.48, 9.32], [5.64, 7.74, 7.27], [3.56, 4.67, 3.11], [5.0, 10.66, 2.41], [0.83, 6.15, 6.44], [6.84, 4.72, 10.12], [8.57, 9.6, 9.46], [10.67, 3.92, 6.3], [1.01, 9.38, 5.06], [8.14, 9.23, 6.85], [6.85, 9.16, 4.68], [2.87, 7.94, 6.31], [9.89, 10.48, 3.8], [10.31, 5.05, 10.8], [9.74, 10.43, 0.69], [8.87, 3.47, 1.2], [10.69, 8.59, 7.36], [5.7, 8.96, 10.6], [0.33, 7.19, 3.44], [9.39, 2.5, 3.95], [4.64, 9.79, 5.63], [8.06, 4.97, 5.74], [8.61, 0.96, 8.96], [5.13, 6.66, 4.23], [5.6, 3.8, 5.5], [0.34, 1.29, 7.84], [0.44, 4.0, 1.78], [3.78, 10.31, 0.47]], "W": [[9.62, 6.59, 3.38], [5.77, 10.04, 0.74], [2.72, 9.66, 5.78], [3.88, 6.29, 2.45], [9.2, 3.67, 5.41], [1.94, 5.44, 7.62], [9.56, 8.28, 8.67], [5.09, 4.73, 10.38]], "Zn": [[4.95, 8.13, 9.05], [4.65, 3.49, 7.19], [7.94, 10.78, 7.97], [3.07, 1.5, 5.0], [8.46, 11.14, 10.71], [10.53, 2.17, 9.04], [0.13, 7.77, 5.66], [0.62, 11.07, 3.97], [6.45, 7.84, 3.14], [2.19, 1.11, 8.14], [8.78, 9.48, 4.99], [5.69, 10.75, 4.14], [10.95, 6.67, 0.21], [2.61, 7.23, 10.65], [8.68, 5.12, 9.72], [6.49, 5.29, 4.53], [0.98, 1.11, 0.52], [0.84, 2.58, 2.95], [4.95, 0.73, 7.84], [3.08, 11.11, 2.28], [3.68, 2.99, 2.01], [0.11, 9.55, 0.12], [4.43, 6.85, 5.98], [0.65, 2.44, 6.38]]}}, "density": {"method": "The volume that VASP's r²SCAN+rVV10 gave after the learned potential's quench.", "known_error": "It was 4% from the measured density (root mean square) in 45 oxide glasses and dense films.", "g_per_cm3": 5.37}, "thermal_conductivity": {"method": "Calculated by the harmonic theory of Allen and Feldman, in r²SCAN+rVV10 without spin, by our plane-wave PAW DFT code. That relaxed the cell's atoms again at its volume, to 0.003 eV/Å, and found its force constants by perturbation theory, at 500 eV and Γ. They were interpolated to 4×4×4 wavevectors, with the long-ranged forces of the Born charges. A mode's diffusivity sums its couplings to the others by the heat flux, and we gave that sum's delta function a Gaussian's standard deviation of 0.94 meV, which is four spacings of the lower half of the modes. The modes have Bose–Einstein statistics, and the structure is frozen at every temperature. Anharmonicity, the long free paths of sound waves, any electrons' heat and a film's interfaces are left out.", "known_error": "It usually reads low, and it failed its check on films. For about 55 bulk oxide glasses at room temperature, it gave a median 0.8 of the measured value, and 0.65 to 1.1 for eight in ten. About a quarter of those were measured as diffusivities, which we multiplied by our own heat capacities. For 19 oxide and nitride films the median was 0.8 too, but that range was 0.5 to 1.6, and it predicted the changes between one laboratory's films no better than assuming none. In–Zn and In–Ga–Zn oxides read 0.45 to 0.75, and no oxide of Hf or Zr could be checked. Other temperatures are nearly unchecked, and the cold values can be much lower still, as Si₃N₄'s was at 100 K.", "at_300_k_w_per_m_k": 0.554, "along_x_y_and_z_at_300_k_w_per_m_k": [0.574, 0.523, 0.564], "by_temperature_w_per_m_k": {"100 K": 0.357, "150 K": 0.442, "200 K": 0.493, "250 K": 0.528, "300 K": 0.554, "400 K": 0.587, "500 K": 0.606, "600 K": 0.618}}, "dielectric_response": {"method": "Perturbation theory in r²SCAN+rVV10 by our DFT code, on a shifted 2×2×2 mesh, with the ions' part from the harmonic modes at Γ. One soft mode can dominate that part in a cell.", "known_error": "These weren't themselves checked against measurements. In 356 oxide cells both constants were a median 2% above those of a method in VASP, whose static constant erred by about 25% against measured oxides. That one was 1.6 to 1.8 times too high for five of nine films with much La or Zr, and only 0.4 to 0.6 of the four highest measured constants, those of Nb₂O₅, SrTa₂O₆, LaLuO₃ and a bismuth borate.", "electronic_dielectric_constant": 3.46, "static_dielectric_constant": 13.0, "mean_born_charges_e": {"Ge": 3.29, "O": -1.83, "W": 4.71, "Zn": 2.23}}, "run_times": ["r²SCAN+rVV10 relaxation, perturbation theory with a field and Allen–Feldman sums in our DFT code (104 atoms): 610 s on 16 vCPUs (AMD EPYC)."]}